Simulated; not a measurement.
{"material": "amorphous SiO₂/largely crystalline HfO₂ with an oxide layer of 75% Ga and 25% Tl", "family": "dipole layers between amorphous silica and largely crystalline hafnia", "design": {"dopant": "Tl", "codopant": "Ga", "share": 75}, "added_cations_1e14_per_cm2": {"Ga": 5.44, "Tl": 1.81}, "method": "Learned potentials made this structure. NEP89 quenched the two films, and PET-MAD relaxed them, and then, with every mass set to 25 u, melted the middle of the stack at 5000 K, held it at 3200 K for 4.5 ps, cooled it to 1400 K in 9 ps and then to 100 K, and relaxed it. r²SCAN at 500 eV (PAW, Γ point, dipole correction) then relaxed it for up to 12 steps, towards 0.12 eV/Å. Atoms tagged 0 stayed where the potentials put them, and those tagged 2 moved as one body. The undoped stacks' and crystalline oxides' values were calculated beforehand in the DFT code, with the same PAW files. A threshold shift is the vacuum step of a blank, which is the same stack with a layer of HfO₂, less this stack's.", "check_against_measurements": "This method missed its check: for six elements, differences between mean shifts were 0.32 V off, where 0.25 was allowed and predicting no change gives 0.44. That supports a large change's direction, and not its size. The other quantities are unchecked. No measured shift was compared for Ga. No measured shift was compared for Tl.", "limits": "There is no silicon channel, gate metal or fixed charge, and the layer was put at the interface by hand. The potentials have no explicit long-range electrostatics. PET-MAD's energies favour large dipoles more than r²SCAN's do, so it probably exaggerates differences between layers. The slab's free faces can set its gap. The melt's height is fixed by an assumed volume for each oxide, which the added thickness mostly repeats.", "note": "This is one small glass. Its step scatters from glass to glass by 0.6 to 1.2 V, depending on the layer, so only the mean of many is a prediction. A state's shares are as the DFT code divides it among the atoms, and another division would give other shares.", "zero_of_the_shifts": "The blank only adds HfO₂ to HfO₂, which should shift nothing, yet its vacuum step lies 0.26 ± 0.05 V from that of the stack with no layer, for an unknown cause. So the zero of these shifts is unsure by about that much, and those from the blank were mostly more negative than the measured ones.", "threshold_shift_of_all_cells_V": {"mean": -0.435, "standard_error": 0.077, "cells": 125, "mean_from_the_stack_with_no_layer": -0.174}, "r2SCAN": {"vacuum_step_hafnia_less_silica_eV": -1.094, "slab_gap_eV": 4.129, "highest_filled_state_shares": {"Si": 0.0, "O": 0.95, "Hf": 0.02, "Tl": 0.01, "Ga": 0.02}, "lowest_empty_state_shares": {"Si": 0.01, "O": 0.5, "Hf": 0.29, "Tl": 0.01, "Ga": 0.19}, "threshold_shift_V": -0.432, "largest_force_left_eV_per_angstrom": 0.113, "dopants": {"Ga": {"effective_coordination_number": 3.86, "oxygen_bond_angstrom": 1.854, "share_of_its_oxygens_on_Si": 0.3, "share_of_its_oxygens_on_Hf": 0.65}, "Tl": {"effective_coordination_number": 3.77, "oxygen_bond_angstrom": 2.657, "share_of_its_oxygens_on_Si": 0.78, "share_of_its_oxygens_on_Hf": 0.33}}, "Si_O_Si_bridges": 44, "oxygens_on_one_Si": 8, "O_O_bonds": 0}, "structure_from_the_learned_potentials": {"cell_angstrom": [10.5, 10.5, 29.0], "elements": "Si Si O O Si O Si O Si Si O O O O O O Si O O Si O O Si O O O O O Si O O O O Si O O Si Si O O Si O Si Si O O Si Si O O O O O O Si O O O O O O O Si O O Si O Si Si O O Si O O O Hf Hf O Hf Hf O Hf Hf O O O O O O Hf O O O O O O O O O Hf Hf O O O Hf Hf O O O Hf O O O O Hf O Hf O O Hf Hf O Hf Hf Hf Hf O O O O O Hf O Hf O O O O O Hf O O O Hf Tl O Ga O O O Ga O Ga Ga O Ga O O O Tl Ga O", "tags": "101011110001111000100001101100000001100111100011101010011100011000010001112212221112122122111221222121121112122221211122121121211122221121211122111111111111111111", "positions_angstrom": [[0.997, 3.53, 12.312], [3.743, 7.962, 6.299], [8.796, 8.237, 14.494], [6.683, 7.696, 8.194], [7.228, 8.049, 14.042], [1.257, 7.84, 9.617], [7.038, 10.332, 11.876], [2.718, 5.626, 9.353], [7.82, 4.75, 7.352], [2.595, 2.684, 7.628], [5.491, 1.182, 6.465], [8.836, 0.365, 14.632], [7.516, 4.686, 11.73], [6.142, 0.932, 12.662], [6.318, 9.971, 10.456], [7.615, 5.301, 8.87], [2.109, 6.927, 8.608], [10.08, 1.79, 8.464], [6.267, 6.724, 10.657], [6.416, 6.373, 9.078], [4.412, 10.348, 8.427], [3.906, 3.559, 7.947], [4.159, 0.345, 6.891], [0.307, 9.679, 15.672], [4.247, 6.039, 16.526], [9.396, 4.462, 7.188], [4.61, 2.906, 12.651], [4.276, 0.971, 10.837], [6.806, 7.455, 6.582], [1.114, 6.364, 7.476], [6.284, 1.548, 8.962], [2.072, 2.208, 9.064], [2.573, 7.153, 5.447], [4.028, 4.717, 9.068], [5.128, 5.672, 8.415], [0.349, 3.1, 10.799], [10.118, 7.745, 9.655], [6.64, 1.864, 7.396], [7.368, 5.939, 6.326], [0.042, 9.703, 12.978], [9.96, 10.161, 11.51], [3.309, 3.508, 14.794], [9.759, 9.553, 14.427], [9.496, 8.738, 6.654], [3.752, 9.564, 5.999], [1.523, 3.654, 6.955], [4.576, 1.321, 12.416], [0.619, 1.89, 9.729], [4.482, 4.069, 10.441], [0.493, 5.216, 5.259], [10.336, 4.593, 12.739], [6.892, 3.44, 7.119], [2.408, 4.36, 12.073], [9.544, 8.254, 8.215], [1.056, 6.641, 5.884], [9.713, 6.278, 10.161], [7.005, 9.025, 12.779], [0.51, 0.524, 10.62], [3.296, 7.754, 7.863], [2.926, 1.389, 6.738], [8.011, 1.134, 6.999], [9.599, 8.791, 10.754], [4.005, 4.224, 11.986], [10.473, 7.84, 5.702], [5.292, 7.533, 5.966], [9.605, 1.288, 6.97], [10.063, 10.273, 6.589], [5.294, 0.454, 9.658], [0.107, 3.94, 6.251], [7.954, 8.522, 6.112], [10.096, 2.412, 5.862], [6.437, 5.865, 12.041], [8.606, 5.676, 20.041], [2.313, 1.1, 16.32], [1.918, 4.05, 21.924], [8.637, 0.549, 23.306], [7.096, 2.208, 18.204], [4.636, 7.555, 21.731], [3.39, 0.551, 23.316], [6.051, 2.3, 22.205], [5.567, 9.298, 20.073], [1.859, 9.568, 17.188], [2.011, 2.134, 18.274], [9.888, 4.053, 21.72], [0.595, 2.16, 20.075], [9.887, 0.552, 21.724], [4.686, 2.304, 23.682], [2.894, 0.169, 18.635], [4.636, 0.555, 21.728], [0.804, 5.801, 22.206], [0.091, 2.768, 15.915], [7.087, 6.59, 13.334], [7.933, 7.426, 18.268], [9.885, 7.552, 21.721], [1.917, 7.553, 21.926], [6.312, 4.12, 18.199], [9.935, 2.304, 23.68], [7.495, 9.302, 23.73], [7.494, 5.797, 23.735], [7.023, 9.262, 18.476], [6.051, 9.301, 22.208], [5.432, 8.058, 17.908], [1.224, 2.273, 13.266], [2.244, 2.301, 23.741], [9.599, 7.592, 19.612], [9.774, 0.438, 19.627], [3.327, 5.691, 19.515], [2.245, 9.302, 23.74], [0.422, 9.324, 20.113], [3.389, 7.551, 23.318], [7.166, 0.551, 21.914], [4.636, 4.059, 21.73], [1.916, 0.551, 21.928], [3.336, 2.384, 19.827], [0.804, 2.301, 22.209], [8.405, 0.221, 17.882], [9.525, 1.157, 16.307], [5.821, 5.896, 19.955], [9.936, 9.297, 23.68], [8.64, 7.548, 23.307], [9.862, 4.057, 19.616], [7.493, 2.299, 23.729], [4.513, 0.69, 19.665], [4.459, 7.441, 19.57], [0.803, 9.3, 22.209], [1.72, 6.296, 18.326], [7.167, 4.051, 21.915], [5.847, 0.566, 18.132], [0.403, 0.688, 17.927], [1.48, 5.514, 16.406], [7.163, 7.549, 21.922], [3.389, 4.051, 23.317], [9.935, 5.798, 23.677], [8.639, 4.048, 23.305], [0.586, 5.952, 20.005], [0.964, 3.964, 18.342], [4.686, 5.802, 23.692], [7.886, 2.319, 16.425], [2.243, 5.802, 23.737], [4.567, 4.054, 19.436], [0.35, 7.748, 17.986], [3.18, 8.8, 15.935], [4.688, 9.304, 23.686], [6.049, 5.799, 22.213], [6.873, 3.42, 14.407], [9.066, 4.752, 17.735], [7.385, 5.641, 18.65], [8.377, 9.311, 19.963], [3.551, 0.715, 13.504], [2.811, 8.009, 18.531], [3.236, 4.615, 16.148], [8.641, 2.378, 19.436], [0.017, 4.379, 16.66], [4.69, 7.752, 16.212], [8.536, 0.428, 11.671], [2.473, 1.905, 14.633], [6.155, 8.246, 15.209], [5.83, 2.32, 20.04], [3.517, 3.545, 17.695], [2.855, 8.815, 13.425], [9.248, 5.113, 11.417], [4.931, 5.446, 12.543]]}, "structure_after_r2SCAN": {"cell_angstrom": [10.5, 10.5, 29.0], "elements": "Si Si O O Si O Si O Si Si O O O O O O Si O O Si O O Si O O O O O Si O O O O Si O O Si Si O O Si O Si Si O O Si Si O O O O O O Si O O O O O O O Si O O Si O Si Si O O Si O O O Hf Hf O Hf Hf O Hf Hf O O O O O O Hf O O O O O O O O O Hf Hf O O O Hf Hf O O O Hf O O O O Hf O Hf O O Hf Hf O Hf Hf Hf Hf O O O O O Hf O Hf O O O O O Hf O O O Hf Tl O Ga O O O Ga O Ga Ga O Ga O O O Tl Ga O", "tags": "101011110001111000100001101100000001100111100011101010011100011000010001112212221112122122111221222121121112122221211122121121211122221121211122111111111111111111", "positions_angstrom": [[1.077, 3.625, 12.233], [3.743, 7.962, 6.299], [8.815, 8.368, 14.585], [6.683, 7.696, 8.194], [7.336, 8.045, 13.932], [1.286, 7.884, 9.599], [7.076, 10.26, 11.774], [2.71, 5.618, 9.347], [7.82, 4.75, 7.352], [2.595, 2.684, 7.628], [5.491, 1.182, 6.465], [8.84, 0.532, 14.555], [7.62, 4.673, 11.615], [6.098, 0.689, 12.678], [6.322, 9.922, 10.378], [7.615, 5.301, 8.87], [2.109, 6.927, 8.608], [10.08, 1.79, 8.464], [6.308, 6.724, 10.661], [6.416, 6.373, 9.078], [4.412, 10.348, 8.427], [3.906, 3.559, 7.947], [4.159, 0.345, 6.891], [0.353, 9.968, 15.59], [3.995, 6.467, 16.548], [9.396, 4.462, 7.188], [4.818, 2.868, 12.581], [4.298, 0.962, 10.814], [6.806, 7.455, 6.582], [1.114, 6.364, 7.476], [6.284, 1.548, 8.962], [2.072, 2.208, 9.064], [2.573, 7.153, 5.447], [4.028, 4.717, 9.068], [5.128, 5.672, 8.415], [0.336, 3.201, 10.741], [10.15, 7.793, 9.644], [6.64, 1.864, 7.396], [7.368, 5.939, 6.326], [-0.01, 9.773, 12.944], [9.944, 10.229, 11.475], [3.374, 3.794, 14.519], [9.755, 9.702, 14.418], [9.496, 8.738, 6.654], [3.752, 9.564, 5.999], [1.523, 3.654, 6.955], [4.605, 1.291, 12.389], [0.613, 1.94, 9.72], [4.563, 4.106, 10.43], [0.493, 5.216, 5.259], [10.475, 4.741, 12.671], [6.892, 3.44, 7.119], [2.529, 4.34, 11.966], [9.544, 8.254, 8.215], [1.056, 6.641, 5.884], [9.755, 6.321, 10.111], [7.302, 8.913, 12.572], [0.524, 0.603, 10.64], [3.296, 7.754, 7.863], [2.926, 1.389, 6.738], [8.011, 1.134, 6.999], [9.622, 8.861, 10.71], [4.138, 4.205, 12.006], [10.473, 7.84, 5.702], [5.292, 7.533, 5.966], [9.605, 1.288, 6.97], [10.063, 10.273, 6.589], [5.3, 0.445, 9.638], [0.107, 3.94, 6.251], [7.954, 8.522, 6.112], [10.096, 2.412, 5.862], [6.561, 5.844, 12.024], [8.845, 6.064, 19.812], [2.472, 1.446, 16.203], [2.162, 4.439, 21.678], [8.881, 0.938, 23.059], [7.318, 2.604, 17.953], [4.88, 7.943, 21.484], [3.635, 0.94, 23.069], [6.296, 2.689, 21.959], [5.806, 9.671, 19.833], [1.975, 9.846, 17.182], [2.226, 2.482, 18.072], [10.132, 4.442, 21.473], [0.82, 2.55, 19.839], [10.131, 0.94, 21.477], [4.931, 2.693, 23.435], [3.093, 0.521, 18.49], [4.88, 0.943, 21.481], [1.048, 6.19, 21.959], [0.267, 3.067, 15.671], [7.298, 6.547, 13.293], [8.178, 7.808, 18.027], [10.129, 7.941, 21.474], [2.161, 7.942, 21.679], [6.52, 4.514, 17.947], [10.179, 2.692, 23.433], [7.739, 9.691, 23.483], [7.738, 6.186, 23.488], [7.243, 9.626, 18.267], [6.295, 9.69, 21.961], [5.642, 8.407, 17.671], [1.251, 2.353, 13.17], [2.488, 2.69, 23.494], [9.867, 7.946, 19.358], [9.954, 0.822, 19.419], [3.561, 6.039, 19.313], [2.489, 9.69, 23.494], [0.667, 9.707, 19.824], [3.633, 7.94, 23.071], [7.41, 0.94, 21.668], [4.881, 4.447, 21.484], [2.16, 0.94, 21.681], [3.581, 2.761, 19.591], [1.048, 2.689, 21.963], [8.604, 0.595, 17.696], [9.744, 1.442, 16.119], [6.069, 6.276, 19.714], [10.18, 9.686, 23.434], [8.884, 7.936, 23.06], [10.1, 4.445, 19.376], [7.737, 2.687, 23.482], [4.75, 1.068, 19.424], [4.686, 7.797, 19.369], [1.047, 9.689, 21.962], [2.028, 6.591, 17.998], [7.411, 4.44, 21.669], [6.071, 0.946, 17.891], [0.588, 1.04, 17.742], [1.568, 5.812, 16.073], [7.407, 7.938, 21.675], [3.633, 4.44, 23.07], [10.179, 6.187, 23.43], [8.884, 4.437, 23.058], [0.845, 6.325, 19.723], [1.175, 4.329, 18.073], [4.93, 6.19, 23.445], [8.132, 2.66, 16.196], [2.487, 6.19, 23.49], [4.788, 4.423, 19.186], [0.63, 8.076, 17.715], [3.232, 9.134, 15.828], [4.932, 9.692, 23.44], [6.293, 6.187, 21.966], [7.594, 2.84, 13.714], [9.25, 5.106, 17.518], [7.629, 6.015, 18.406], [8.61, 9.662, 19.745], [3.512, 0.816, 13.454], [3.014, 8.368, 18.417], [3.318, 4.905, 15.881], [8.862, 2.766, 19.197], [0.15, 4.687, 16.401], [4.727, 8.085, 16.087], [8.512, 0.515, 11.565], [2.552, 2.145, 14.513], [6.089, 8.304, 14.888], [6.068, 2.703, 19.797], [3.708, 3.894, 17.436], [2.743, 8.926, 13.387], [9.347, 5.11, 11.327], [5.078, 5.415, 12.571]]}, "run_times": ["melt and quench of 2 cells with the learned potential PET-MAD, 64 runs (162 atoms): 3,101 to 7,456 s each on 4 vCPUs (AMD EPYC, Intel Xeon).", "r²SCAN relaxation, 126 runs (162 atoms): 112 to 1,014 s each on 16 vCPUs (AMD EPYC, Intel Xeon).", "HSE06 single point, 4 runs (162 atoms): 435 to 557 s each on 16 vCPUs (AMD EPYC)."]}